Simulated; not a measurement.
{"formula": "Ti6GaAl", "space_group": "P-6m2", "property": "magnetic ground state among collinear orders", "method": {"name": "r²SCAN", "program": "dft", "known_error": "On metals with no moment on V to Ni or in an f shell in our tests, it told rightly whether a magnet has a net moment or is an antiferromagnet in 4 of 7, gave moments to 7 of 18 that have no magnetic order, and made weak magnets' moments several times too large. Its competing phases and elements may have used any of our builds. Put on one zero, their energies agreed within 0.13 meV per atom in nine of ten, but about one magnetic run in fifty ended in another state."}, "notes": ["The moments are spins alone, and a site's is that within a sphere whose radius is about 0.4 of its atom's shortest bond.", "A label such as Ti1 counts that element's sites, in the structure's order.", "The polarisation is averaged over about 0.1 eV."], "caution": "Some of these results are doubtful; see the notes after them.", "values": {"magnetic_order": "ferrimagnetic", "kind_of_order_is_decided_in_this_method": false, "net_moment_μB_per_formula_unit": 0.01, "magnetisation_T": 0.0, "site_moments_μB": {"Ti1": 0.24, "Ti2": -0.24}, "spin_polarisation_at_fermi_level_percent": 6, "list_of_orders": [{"order": "the ground state's order (spins opposed in all of the Ti1–Ti2 pairs at 2.87 Å)", "energy_meV_per_magnetic_atom": 0}, {"order": "no moments", "energy_meV_per_magnetic_atom": 2.1}]}, "structure": {"cell": {"a": 5.717, "c": 4.636}, "sites": [["Ti", "3j", 0.4966, 0.5034, 0], ["Ti", "3k", 0.8372, 0.1628, 0.5], ["Ga", "1a", 0, 0, 0], ["Al", "1d", "1/3", "2/3", 0.5]], "relaxed_in": "r²SCAN", "starting_structure": "a calculated one from the Open Quantum Materials Database"}, "ground_state": {"method": "r²SCAN", "program": "dft", "energy_above_hull_meV_per_atom": 0}, "notes_on_the_results": {"notes": ["Another order lies about as low in the rougher runs, and the net moment is small, so the kind of order isn't decided.", "By their coarse meshes of k-points, the list's energies can be several meV off.", "Spins are parallel out to 2.80 Å, and opposed in all of the Ti1–Ti2 pairs at 2.87 Å and in none of the Ti1–Ti1 pairs at 2.92 Å. DFT often gives a metal weak moments that the real one lacks, so this one's may not be real.", "This is the lowest state found from 14 collinear starts. The list's distances and energies, per Ti, are from rougher runs with fewer k-points, on the structure relaxed from parallel spins. Some spins of a parallel start turned over by themselves, so there is no relaxed parallel state to compare with."]}}